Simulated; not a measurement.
{"formula": "Sc2Rh4ZnGa", "space_group": "P4/mmm", "property": "relaxed structure and formation energy", "method": {"name": "r²SCAN", "program": "dft", "known_error": "On alloys and other crystals with few anions or none in our tests, it missed measured formation enthalpies by 0.05 eV per atom and volumes by 1.5% on average. Its competing phases and elements may have used any of our builds. Put on one zero, their energies agreed within 0.13 meV per atom in nine of ten, but about one magnetic run in fifty ended in another state."}, "notes": ["A learned potential took the relaxation's first steps, and DFT finished it. No distortion of lower symmetry was looked for, except any that an order of spins or orbitals brings, so the crystal may be unstable against one.", "The hull is built from a list of measured and predicted phases of these elements, in the same method. Most of those were relaxed by a learned potential and then loosely by DFT, which in a few left the potential's cell as it was.", "In our tests the cohesive energies of 22 transition metals missed by 0.4 eV per atom on average, and a compound carries its elements' errors in proportion.", "The states at the Fermi level are averaged over about 0.1 eV.", "A label such as Sc1 counts that element's sites, in the structure's order.", "The formation energy is relative to hcp Sc (ferromagnetic in r²SCAN, unlike the real metal; the moments lower that metal by about 40 meV per Sc atom), fcc Rh, hcp Zn and α-Ga.", "Our list of phases has no other structure of this formula, so none was compared."], "structure": {"cell": {"a": 4.371, "c": 6.19}, "sites": [["Sc", "1a", 0, 0, 0], ["Sc", "1d", 0.5, 0.5, 0.5], ["Rh", "4i", 0, 0.5, 0.2475], ["Zn", "1b", 0, 0, 0.5], ["Ga", "1c", 0.5, 0.5, 0]], "relaxed_in": "r²SCAN", "before_relaxation": {"source": "a calculated one from the Open Quantum Materials Database", "space_group": "P4/mmm", "cell": {"a": 4.408, "c": 6.256}, "sites": [["Sc", "1a", 0, 0, 0], ["Sc", "1d", 0.5, 0.5, 0.5], ["Rh", "4i", 0, 0.5, 0.2478], ["Zn", "1b", 0, 0, 0.5], ["Ga", "1c", 0.5, 0.5, 0]]}}, "values": {"formation_energy_eV_per_atom": -0.94, "energy_above_hull_meV_per_atom": 0, "cohesive_energy_eV_per_atom": 5.21, "band_gap_eV": 0.0, "states_at_fermi_level_per_eV_per_atom": 0.32, "unenhanced_sommerfeld_coefficient_mJ_per_K2_per_mol_of_atoms": 0.75, "density_g_per_cm3": 8.94, "volume_Å3_per_atom": 14.78, "magnetic_order": "none", "dimensions_of_bonding": 3, "is_polar": false, "nearest_neighbours_Å": {"Rh–Ga": 2.67, "Sc–Rh": 2.67, "Rh–Zn": 2.69}, "neighbours": {"Sc1": "8 Rh at 2.67 Å, 4 Ga at 3.09 Å and 2 Zn at 3.09 Å", "Sc2": "8 Rh at 2.69 Å, 4 Zn at 3.09 Å and 2 Ga at 3.09 Å", "Rh": "4 Sc (2 at 2.67 and 2 at 2.69 Å), 2 Ga at 2.67 Å, 2 Zn at 2.69 Å and 6 Rh (1 at 3.06, 4 at 3.09 and 1 at 3.13 Å)", "Zn": "8 Rh at 2.69 Å and 6 Sc at 3.09 Å", "Ga": "8 Rh at 2.67 Å and 6 Sc at 3.09 Å"}, "lowest_mixture_of_other_formulas": [{"formula": "ScRh2Ga", "space_group": "Fm-3m", "share_of_atoms": 0.5, "formation_energy_eV_per_atom": -1.038, "structure_is_from": "the Materials Project"}, {"formula": "ScRh2Zn", "space_group": "P4/mmm", "share_of_atoms": 0.5, "formation_energy_eV_per_atom": -0.83, "structure_is_from": "OQMD"}], "energy_above_that_mixture_meV_per_atom": -6}, "notes_on_the_results": {"notes": ["The relaxed crystal is itself among the listed phases, one from OQMD.", "No lower state came from starting with parallel spins."]}, "run_times": {"relaxation_and_ground_state": ["The learned potential PET-MAD, first guess at the structure, which DFT may not use (8 atoms): 10 s on 4 vCPUs (AMD EPYC).", "r²SCAN single point, 5 runs (8 atoms): from 7 s (256 k-points, light settings) to 15 s (256 k-points, spin-polarised, light settings) on 4 vCPUs (Intel Xeon), summing to 60 s.", "r²SCAN relaxation (8 atoms, 288 k-points, 4 steps): 18 s on 4 vCPUs (Intel Xeon).", "r²SCAN single point with band energies (8 atoms, 392 k-points, bands at 186 k-points): 25 s on 4 vCPUs (Intel Xeon).", "Together these used 7.5 vCPU-minutes."]}}